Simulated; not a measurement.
{"formula": "BaInSn6", "space_group": "Amm2", "property": "optical response and colour of a metal", "method": {"name": "r²SCAN", "program": "dft", "known_error": "In our tests on 21 metals, its reflectance near 633 nm missed the measured one by 4 percentage points in the median, but by 19 to 28 in copper, TiN and AuAl₂, and in an earlier test by 38 in VN."}, "notes": ["The spectrum is that of independent particles, without local fields or spin–orbit coupling. The free electrons' damping isn't calculated, but taken as 0.1 eV. The transitions between bands are smeared by 0.1 eV, and their lifetimes, which would smooth peaks and dips, are left out.", "A reflectance is a flat surface's at normal incidence, and the colour is that of its mirror reflection in daylight. They and ε are means over polarisations. The film is free-standing and has that mean ε, and the sunlight is AM1.5G. The sphere is far smaller than the wavelength, and a value for a range is a mean over photon energy.", "The lowest plasmon is taken as the first energy at which ε₁ rises through zero with an ε₂ under 2, or under 5 if that zero is sharp. The strongest peak of energy loss can lie far higher. Over 8 eV ε₁ often grazes zero, so the plasmon can be many eV wide, and another zero could have counted. Its energy hasn't been tested against measurement.", "The remaining notes are on the crystal's structure and ground state.", "r²SCAN puts grey tin, the reference for Sn, about 0.1 eV per atom too far below white tin, the metal (against the real difference in Mehl et al., arXiv:2010.07168). So a metal's formation energy can be about 0.1 eV too high for each Sn atom, as our fit to measured intermetallics also finds, with a wide scatter. That changes its energy above the hull only where elemental Sn is a competing phase."], "values": {"unscreened_plasma_energy_of_free_electrons_eV": 4.54, "least_unscreened_plasma_energy_over_polarisations_eV": 3.85, "polarisation_of_plasmon_and_onset": "along a", "lowest_plasmon_eV": 12.04, "interband_onset_eV": null, "reflectance_percent": {"450 nm": 69, "550 nm": 71, "633 nm": 72, "650 nm": 73}, "permittivity_at_633_nm": {"ε1": -18, "ε2": 24}, "interband_ε2": {"0.5 eV": 138, "0.75 eV": 97, "1 eV": 70, "1.25 eV": 48, "1.5 eV": 35, "2 eV": 23, "3 eV": 11, "5 eV": 4.1}, "plasmonic_quality_−ε1/ε2_at_633_nm": 0.77, "colour_CIELAB": {"L*": 87, "a*": 0, "b*": 2, "C*": 2}, "sunlight_absorbed_by_an_opaque_piece_percent": 26, "daylight_through_a_10_nm_film_percent": 18, "width_of_hyperbolic_range_eV": 0.0, "absorption_of_a_small_sphere_in_water_um2_per_um3": {"400 to 700 nm": 12, "700 to 1350 nm": 2.8}, "mean_interband_ε2_from_800_to_2500_nm": 73}, "structure": {"cell": {"a": 4.584, "b": 8.541, "c": 12.434}, "sites": [["Ba", "2a", 0, 0, 0], ["In", "2b", 0.5, 0, 0.2455], ["Sn", "2a", 0, 0, 0.4435], ["Sn", "2b", 0.5, 0, 0.7808], ["Sn", "4d", 0, 0.2479, 0.7525], ["Sn", "4e", 0.5, 0.1872, 0.5731]], "relaxed_in": "r²SCAN", "starting_structure": "a calculated one from the Alexandria database"}, "ground_state": {"method": "r²SCAN", "program": "dft", "energy_above_hull_meV_per_atom": 118, "magnetic_order": "none"}, "notes_on_the_results": {"notes": ["The free electrons' plasma energy is 4.54 eV (5.0 along a, 4.7 along b and 3.8 along c). The plasmon is given for light polarised along a, where the crystal conducts best. With the transitions between bands, the lowest plasmon lies at 12.04 eV, where that polarisation's ε₁ rises through zero and ε₂, with the free electrons' part, is 0.23.", "For light polarised along a, the ε₂ of the transitions between bands is already over 1 at 0.3 eV, the lowest energy that is looked at, so no onset is given. A clear window, in which it stays under 1 just above the plasmon, is looked for only where the plasmon lies under 5 eV.", "At 633 nm, depending on the polarisation, it reflects 76% along a, 75% along b and 66% along c, a contrast of 10 points.", "The absorption of a small sphere of it in water has no strong, clear peak between 0.5 and 5 eV, but rises to 105 μm² per μm³ by 5 eV. The sphere's plasmon needs ε₁ near −3.5 and a small ε₂."]}, "run_times": {"this_property": ["r²SCAN single point with independent-particle optics (8 atoms, 250 k-points, 127 bands, k·p interpolation between the k-points): 2.1 min on 4 vCPUs (AMD EPYC)."]}}